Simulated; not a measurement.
{"formula": "AlNbO4", "space_group": "P2/c", "property": "spin–orbit splittings at the band edges", "method": {"name": "r²SCAN with spin–orbit coupling", "program": "dft", "known_error": "In our tests on 11 semiconductors with no atom heavier than tellurium, r²SCAN's split-off energies were typically 5% under the measured ones (in Carrier and Wei, arXiv:cond-mat/0403409), while its gaps are usually too narrow, and its spin splittings have had only one test against measurement (Sakano et al., arXiv:1205.3005)."}, "notes": ["The bands, and so the gap, were made self-consistent with spin–orbit coupling, with no atom moved.", "The crystal has an inversion, which with time reversal keeps every level twofold, so no band's spins are split.", "Coordinates of k are in the reciprocal axes of the conventional cell.", "The remaining notes are on the crystal's structure and ground state.", "In a wide-gap oxide of Ti, V, Nb, Ta, Mo or W, the gap in r²SCAN is typically 0 to 15% below the measured edge of absorption, by our tests."], "structure": {"cell": {"a": 4.542, "b": 5.45, "c": 4.867, "beta": 91.88}, "sites": [["Al", "2e", 0, 0.1572, 0.25], ["Nb", "2f", 0.5, 0.6894, 0.25], ["O", "4g", 0.2227, 0.11, 0.9299], ["O", "4g", 0.2665, 0.3817, 0.4137]], "relaxed_in": "r²SCAN", "starting_structure": "a calculated one from the Alexandria database"}, "values": {"r²SCAN_gap_without_the_coupling_eV": 3.7, "r²SCAN_gap_with_the_coupling_eV": 3.7, "valence_top_at": "near k = (0.26, 0.01, −0.07)", "conduction_bottom_at": "near k = (0.08, 0.01, −0.44)", "valence_spin_splitting_meV": 0, "valence_spin_splitting_coefficient_α_eV_Å": 0, "conduction_spin_splitting_meV": 0, "conduction_spin_splitting_coefficient_α_eV_Å": 0}, "ground_state": {"method": "r²SCAN", "program": "dft", "energy_above_hull_meV_per_atom": 15, "magnetic_order": "none"}, "notes_on_the_results": {"notes": ["Without the coupling, neither edge is a threefold level that lies clear of the other bands, so no split-off energy is given.", "The remaining notes are on the crystal's structure and ground state.", "The crystal lies 15 meV per atom above another structure of this formula, one from the Materials Project in space group C2/m."]}, "run_times": {"this_property": ["r²SCAN+SOC single point with band energies (12 atoms, 90 k-points, with a search for the band edges over many further k-points): 10 s on 16 vCPUs (AMD EPYC)."]}}